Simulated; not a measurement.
{"formula": "Zr2Ir3Si", "space_group": "R-3m", "property": "plasma frequency and Fermi velocity", "method": {"name": "r²SCAN", "program": "The DFT code and BoltzTraP2 26.3.1", "known_error": "In our tests on 28 metals, its plasma frequencies missed the measured ones by 13% in the median and were mostly too high, most of all in the magnets Fe and FeSn, at 1.7 and 2.6 times the measured."}, "notes": ["BoltzTraP2 interpolated the bands from 1652 irreducible k-points. The sums over the Fermi surface are at 300 K, without spin–orbit coupling. The plasma frequency is Drude's, unscreened. All electrons are taken to have one mean free path λ, which isn't calculated. Correlations that make electrons heavier are left out."], "structure": {"cell": {"a": 5.355, "c": 11.71}, "sites": [["Zr", "6c", 0, 0, 0.3737], ["Ir", "9d", 0.5, 0, 0.5], ["Si", "3a", 0, 0, 0]], "relaxed_in": "r²SCAN", "starting_structure": "a calculated one from the Alexandria database"}, "values": {"plasma_frequency_eV": 4.37, "rms_fermi_velocity_1e5_m_per_s": 4.99, "resistivity_times_mean_free_path_1e-16_ohm_m2": 13.4, "lowest_plasma_frequency_eV": 3.83, "highest_plasma_frequency_eV": 5.28, "resistivity_times_mean_free_path_along_best_axis_1e-16_ohm_m2": 9.76, "resistivity_times_mean_free_path_along_worst_axis_1e-16_ohm_m2": 16.4}, "ground_state": {"method": "r²SCAN", "program": "dft", "energy_above_hull_meV_per_atom": 46, "magnetic_order": "none"}, "notes_on_the_results": {"notes": ["The plasma frequency is 3.83 eV in the ab plane and 5.28 along c, with a root mean square of 4.37. On their own k-mesh, these sums have 0.47 states per eV and atom at the Fermi level.", "The resistivity times λ is 16.4 × 10⁻¹⁶ Ω m² in the ab plane and 9.76 along c, with a harmonic mean of 13.4."]}, "run_times": {"this_property": ["r²SCAN single point with band energies, 5 runs (6 atoms, 8×8×8 k-mesh): from 13 s (bands at 88 k-points) to 22 s (bands at 320 k-points) on 4 vCPUs (AMD EPYC), summing to 87 s.", "r²SCAN single point with band energies, 2 runs (6 atoms, 8×8×8 k-mesh): 10 s (bands at 595 k-points) and 18 s (bands at 1,652 k-points) on 16 vCPUs (AMD EPYC).", "BoltzTraP2, band interpolation and Boltzmann transport, 4 runs (6 atoms, 5 bands): from 5 s (88 irreducible k-points) to 14 s (1,652 irreducible k-points) on 4 vCPUs (Intel Xeon), summing to 29 s.", "Together these used 15 vCPU-minutes."]}}